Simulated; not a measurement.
{"formula": "Mg4Pt2Zn", "space_group": "R-3m", "property": "electric field gradients and quadrupole couplings", "method": {"name": "r²SCAN", "program": "dft", "known_error": "These runs use's own PAW data, which differ from the ground state's."}, "notes": ["The gradients are for atoms at rest. Vzz is the tensor's principal value of largest size. A coupling is the size of eQVzz/h, for the isotope's tabulated quadrupole moment Q (Stone, IAEA, INDC(NDS)-0833, 2021). A site's number counts its element's sites in the structure's order.", "Spin–orbit coupling is left out, which can move the gradients at and beside Pt. In our tests it moved some heavy elements' by next to nothing, and Bi's in Bi₂Se₃ by over half.", "We haven't compared a gradient at Pt with measurement, so the known error doesn't cover it."], "caution": "Some of these results are doubtful; see the notes after them.", "structure": {"cell": {"a": 4.49, "c": 21.175}, "sites": [["Mg", "6c", 0, 0, 0.1312], ["Mg", "6c", 0, 0, 0.3869], ["Pt", "6c", 0, 0, 0.2579], ["Zn", "3a", 0, 0, 0]], "relaxed_in": "r²SCAN", "starting_structure": "a calculated one from the Alexandria database"}, "values": {"sites": {"Mg1": {"Vzz_1e21_V_per_m2": -1.32, "asymmetry": 0.0, "isotope": "25Mg", "quadrupole_coupling_size_MHz": 6.33, "highest_NQR_line_MHz": 1.9}, "Mg2": {"Vzz_1e21_V_per_m2": 1.54, "asymmetry": 0.0, "isotope": "25Mg", "quadrupole_coupling_size_MHz": 7.39, "highest_NQR_line_MHz": 2.22}, "Pt": {"Vzz_1e21_V_per_m2": 2.01, "asymmetry": 0.0, "Vzz_axis": "along c (towards a neighbouring Mg)"}, "Zn": {"Vzz_1e21_V_per_m2": 0.57, "asymmetry": 0.0, "isotope": "67Zn", "quadrupole_coupling_size_MHz": 1.68, "highest_NQR_line_MHz": 0.504}}}, "ground_state": {"method": "r²SCAN", "program": "dft", "energy_above_hull_meV_per_atom": 30, "magnetic_order": "none"}, "notes_on_the_results": {"notes": ["At Pt, a coarser mesh of k-points changes the gradient by 9%.", "By Löwdin's projections in the DFT code, Pt's d orbitals hold 9.53 electrons, and dxy + dx²−y² − (dxz + dyz)/2 − dz² is −0.01, with z along the axis of Vzz. These counts move charge from anions to cations, so they compare only between sites with like neighbours, and to about 0.03 electron. A positive imbalance makes Vzz more positive, but uneven p orbitals, which aren't counted, often outweigh it.", "The gradient at Pt is what is left of large parts that cancel.", "At Mg1, Mg2 and Zn, a coarser mesh of k-points may change the gradient by up to a quarter, or by 0.04 × 10²¹ V/m² where it is small."]}, "run_times": {"this_property": ["r²SCAN single point with electric field gradients (7 atoms, 4,000 k-points): 2.3 min on 4 vCPUs (Intel Xeon).", "r²SCAN single point with electric field gradients on a coarser k-mesh as a check (7 atoms, 1,568 k-points): 58 s on 4 vCPUs (Intel Xeon).", "r²SCAN single point (7 atoms, 864 k-points): 20 s on 4 vCPUs (AMD EPYC).", "Together these used 15 vCPU-minutes."]}}